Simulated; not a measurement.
{"formula": "Sc5Bi4Te", "space_group": "I4/m", "property": "electric field gradients and quadrupole couplings", "method": {"name": "r²SCAN+rVV10", "program": "dft", "known_error": "In our tests on 74 crystals, 83 quadrupole couplings of various elements lay typically 10% from the measured ones, and within 25% four times in five, though small ones can be far off."}, "notes": ["The gradients are for atoms at rest. Vzz is the tensor's principal value of largest size. A coupling is the size of eQVzz/h, for the isotope's tabulated quadrupole moment Q (Stone, IAEA, INDC(NDS)-0833, 2021, and for Bi arXiv:2503.19488). A site's number counts its element's sites in the structure's order. The gradients are calculated with harder PAW data than usual, which can change the gradients at elements other than Bi by about a tenth.", "Spin–orbit coupling is left out, which can move the gradients at and beside Bi and Te. In our tests it moved some heavy elements' by next to nothing, and Bi's in Bi₂Se₃ by over half."], "caution": "Some of these results are doubtful; see the notes after them.", "values": {"sites": {"Sc1": {"Vzz_1e21_V_per_m2": 1.97, "asymmetry": 0.0, "isotope": "45Sc", "quadrupole_coupling_size_MHz": 10.5, "highest_NQR_line_MHz": 2.25}, "Sc2": {"Vzz_1e21_V_per_m2": 0.91, "asymmetry": 0.03, "isotope": "45Sc", "quadrupole_coupling_size_MHz": 4.83, "highest_NQR_line_MHz": 1.04}, "Bi": {"Vzz_1e21_V_per_m2": -1.63, "asymmetry": 0.06, "Vzz_axis": "at right angles to c (towards a neighbouring Sc)", "isotope": "209Bi", "quadrupole_coupling_size_MHz": 16.6, "highest_NQR_line_MHz": 2.76}, "Te": {"Vzz_1e21_V_per_m2": -0.06, "asymmetry": 0.0}}}, "structure": {"cell": {"a": 9.421, "c": 5.958}, "sites": [["Sc", "2a", 0, 0, 0], ["Sc", "8h", 0.1986, 0.3992, 0], ["Bi", "8h", 0.1, 0.7006, 0], ["Te", "2b", 0, 0, 0.5]], "relaxed_in": "r²SCAN+rVV10", "starting_structure": "a calculated one from the Alexandria database"}, "ground_state": {"method": "r²SCAN+rVV10", "program": "dft", "energy_above_hull_meV_per_atom": 8, "magnetic_order": "none"}, "notes_on_the_results": {"notes": ["Among the atoms of Bi, Vzz lies along 2 different directions.", "By Löwdin's projections, Bi's p orbital along the axis of Vzz holds 1.36 electrons, and the two across it 1.36 each on average. These counts move charge from anions to cations, so they compare only between sites with like neighbours, and to about 0.03 electron. In our tests an imbalance of under 0.2 electron followed the gradient poorly.", "At Sc1, Sc2 and Te, a coarser mesh of k-points may change the gradient by up to a quarter, or by 0.04 × 10²¹ V/m² where it is small."]}, "run_times": {"this_property": ["r²SCAN+rVV10 single point with electric field gradients, 2 runs (10 atoms, 800 eV cutoff): 30 s (768 k-points) and 73 s (2,048 k-points) on 16 vCPUs (AMD EPYC).", "r²SCAN+rVV10 single point (10 atoms, 320 k-points): 12 s on 16 vCPUs (AMD EPYC).", "Together these used 31 vCPU-minutes."]}}